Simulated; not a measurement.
{"formula": "Ca2ZrTiSi2O10", "space_group": "P-1", "property": "point defect", "of": {"defect": "P on Si's site"}, "method": {"name": "HSE06 supercell at one k-point, with the atoms held where r²SCAN left them after a search in PBEsol, and corrected for its size", "program": "VASP 6.6.1, with our DFT code for the band gap and the permittivities, and pydefect 0.10.1 for the correction"}, "notes": ["Charges from +1 to −1 were calculated, in a supercell of 80 atoms whose images lie 10.2 Å apart. There, at one mean-value k-point, away from Γ, VASP relaxed eleven defect structures with PBEsol, and then, with r²SCAN, the best at each charge that the defect held. A relaxation stops, often at its first step in the second functional, once it is predicted to gain under 4 meV more in the first or 8 meV in the second, and that gain is counted. One that runs out of steps may have up to 50 meV left. The size correction (after Kumagai and Oba) uses a static permittivity of 12 to 28 by axis.", "Only the nearest neighbours are listed, so longer bonds may be left out.", "In such a compound of Ti, HSE06's gap may be too wide as well as too narrow, and the levels' depths err with it.", "The remaining notes are on the crystal's structure and ground state.", "In a wide-gap oxide of Ti, V, Nb, Ta, Mo or W, the gap in r²SCAN is typically 0 to 15% below the measured edge of absorption, by our tests."], "values": {"host_band_gap_eV": 5.01, "stable_charges": [1, 0], "further_charges_may_be_stable": true, "transition_levels": [{"charges": "+1/0", "above_valence_band_eV": 4.0, "below_conduction_band_eV": 1.01}]}, "structure": {"cell": {"a": 5.415, "b": 5.583, "c": 7.252, "alpha": 104.26, "beta": 102.65, "gamma": 106.41}, "sites": [["Ca", "2i", 0.3373, 0.6684, 0.7041], ["Zr", "1a", 0, 0, 0], ["Ti", "1b", 0, 0, 0.5], ["Si", "2i", 0.323, 0.6858, 0.2556], ["O", "2i", 0.0876, 0.9294, 0.7379], ["O", "2i", 0.0943, 0.6815, 0.3733], ["O", "2i", 0.2724, 0.3915, 0.1113], ["O", "2i", 0.323, 0.8888, 0.1289], ["O", "2i", 0.3894, 0.2396, 0.5691]], "relaxed_in": "r²SCAN", "starting_structure": "a calculated one from the Materials Project"}, "ground_state": {"method": "r²SCAN", "program": "our DFT code", "energy_above_hull_meV_per_atom": 10, "magnetic_order": "none"}, "notes_on_the_results": {"notes": ["VASP then ran HSE06 on two of the defect's structures and on the perfect cell, with the atoms held. Those are the states that were stable in r²SCAN or might become so, and the hybrid hasn't tested any other charge. The valence-band top is the perfect cell's highest level, moved by r²SCAN's step from its k-point to the true top, and the gap of 5.0 eV is HSE06's by our DFT code.", "As the Fermi level rises through the gap, the defect's charge goes from +1 to 0. (+1/0) lies 4.00 eV above the valence-band top and 1.01 eV below the conduction-band bottom. No negative state was found to be stable in the gap (but no starting structure put a second electron into the first one's distortion).", "Counting from the valence-band top, the study from r²SCAN's energies, in the same gap, has (+1/0) at 3.85 eV. That study's energy at a charge of 0 isn't plain r²SCAN's, whose self-interaction tends to spread a carrier. The trapped electron's energy is taken from its orbital, as calculated in the same structure without that carrier.", "At a charge of +1, it has 4 O at 1.55 Å, where Si had 4 O at 1.64 Å. At a charge of 0, with one unpaired electron and 94% of the atoms' spin on one Ti, it has 4 O at 1.54 Å, where Si had 4 O at 1.64 Å.", "With self-interaction taken out, the study in r²SCAN traps an electron 1.17 eV from the conduction-band bottom, at a charge of 0. Methods can differ by half an eV or more on such a carrier, even on one structure."], "on_the_method": {"known_error": "Twenty donors' levels were 0.13 eV from measured ones on average, but the eight deeper than 0.1 eV were 0.3 off and the worst 1.2."}}, "run_times": {"this_property": ["Our DFT code, r²SCAN single point (16 atoms, 60 k-points): 15 s on 4 vCPUs (Intel Xeon).", "Our DFT code, HSE06 single point with band energies (16 atoms, 36 k-points, bands at 2 k-points): 55 s on 16 vCPUs (AMD EPYC).", "Our DFT code, r²SCAN single point with band energies (16 atoms, 120 k-points, bands at 4 k-points): 9 s on 16 vCPUs (AMD EPYC).", "Our DFT code, r²SCAN DFPT Γ-point phonons, permittivity and Born charges with their ground state (16 atoms, 60 k-points, further k-points of its own for the field's response): 39 s on 16 vCPUs (AMD EPYC).", "pydefect, finite-size charge corrections, 19 runs: 2 to 3 s each on 4 vCPUs, summing to 43 s.", "Its runs, timed or not, include those on the perfect crystal, and the semilocal search for the defect's structures."]}}